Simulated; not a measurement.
{"formula": "Ni(BF4)F", "space_group": "C2/c", "property": "magnetic ordering temperature, exchange couplings and magnons", "method": {"name": "r²SCAN+U (U = 2.4 eV on Ni) fit to collinear orders' energies, with a classical Monte Carlo", "program": "The DFT code and UppASD 6.0.2", "known_error": "On oxides and fluorides with a U it was mostly too low, and came within a quarter of the measured ordering temperature for 7 of 9 in our first test but only 1 of 11 in a second, where it gave 0.1 to 2 times the measured one, and it was far too high for a ferromagnetic iodide."}, "notes": ["These values belong to the calculated collinear order, which may well not be the real one, and another order would have others.", "The couplings are from the energies of collinear orders, with the relaxed crystal held. 16 runs were made, in cells of up to 28 atoms. The k-meshes have 30 to 60 points.", "The magnons are from linear spin-wave theory without anisotropy.", "The Curie–Weiss temperature is much rougher than an ordering temperature, and can have the wrong sign where couplings compete.", "A coupling's neighbours are the number of such pairs that an atom of its first site has, on average.", "With the same couplings, quantum spins S would have mean-field and Curie–Weiss temperatures (S + 1)/S times as large as these classical ones.", "With a U the couplings and magnons may still be too strong. Classical spins order too low, which can hide that in the temperature.", "The remaining notes are on the crystal's structure and ground state.", "In our tests on five chlorides and bromides, the gap in r²SCAN with a U was up to 1.5 eV too narrow. We have tested no fluoride, whose gap may be several eV too narrow.", "r²SCAN+U can choose the wrong magnetic order, or give one to a crystal that really has none."], "caution": "Some of these results are doubtful; see the notes after them.", "values": {"neel_temperature_K": 14, "mean_field_temperature_K": 43, "curie_weiss_temperature_K": -43, "model_keeps_the_order": true, "magnon_bandwidth_meV": 11, "fastest_magnon_speed_km_per_s": 5.8, "slowest_magnon_speed_km_per_s": 0.41, "mean_spins_with_what_they_induce_μB": {"Ni": 2.0}, "chief_couplings": [{"pair": "Ni–Ni", "distance_Å": 3.6, "neighbours": 2, "spins": "opposed", "J_meV": -5.06}, {"pair": "Ni–Ni", "distance_Å": 5.08, "neighbours": 4, "spins": "opposed", "J_meV": -0.01}, {"pair": "Ni–Ni", "distance_Å": 6.39, "neighbours": 2, "spins": "opposed", "J_meV": -0.44}]}, "structure": {"cell": {"a": 7.348, "b": 7.046, "c": 7.194, "beta": 119.56}, "sites": [["Ni", "4a", 0, 0, 0], ["B", "4e", 0, 0.3945, 0.25], ["F", "4e", 0, 0.9109, 0.25], ["F", "8f", 0.0101, 0.2806, 0.4151], ["F", "8f", 0.177, 0.4895, 0.8315]], "relaxed_in": "r²SCAN+U (U = 2.4 eV on Ni)", "starting_structure": "a calculated one from the Alexandria database"}, "ground_state": {"method": "r²SCAN+U", "program": "dft", "energy_above_hull_meV_per_atom": 0, "magnetic_order": "antiferromagnetic"}, "notes_on_the_results": {"notes": ["They are fitted to E = −Σ J e·e over pairs of unit vectors, so a positive J favours parallel spins. There are 7 couplings, out to 7.2 Å, which take in those of longer bonds. Of the couplings, 4 are too small to tell from none, and taken as none. The fit misses the energies by 0.02 meV per spin, where those energies span 11 meV per spin.", "All of one atom's couplings add up to: Ni +11.0 meV. In such a sum each counts as positive where it favours this order. In the model, parallel spins lie 11 meV per spin above this order, with the structure held.", "In the model this order is stable against every small turn, so no spiral, canting or other order lies lower.", "In one direction its order has next to no stiffness, since its layers or chains are hardly coupled or since couplings cancel, and a lone layer or chain of such spins never quite orders. So the Monte Carlo's figure is only an estimate: the temperature at which the order spreads across the finite sample that was simulated, or across one of its layers. Whether and where the real crystal orders would depend on its anisotropy and on quantum fluctuations, which are left out."]}, "run_times": {"this_property": ["r²SCAN+U single point, 2 runs (14 atoms, 60 k-points, spin-polarised): 18 to 20 s each on 4 vCPUs (AMD EPYC).", "r²SCAN+U single point, 14 runs (28 atoms, spin-polarised): from 9 s (36 k-points) to 19 s (30 k-points) on 16 vCPUs (AMD EPYC), summing to 2.8 min.", "UppASD, classical Heisenberg Monte Carlo temperature scan with the model's ground state and spin waves (2 spins and 8 couplings per cell, supercells of some thousands of spins): 30 s on 16 vCPUs (AMD EPYC).", "Together these used 55 vCPU-minutes."]}}